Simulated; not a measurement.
{"material": "amorphous Hf₀.₉Ta₀.₁O₁.₄₉N₀.₃₇ on GaN", "family": "amorphous insulators on GaN and silicon carbide", "design": {"channel": "GaN", "host": "Hf", "guest": "Ta", "share": 0.1, "nitrogen": 0.2}, "what": "one cell of amorphous Hf₀.₉Ta₀.₁O₁.₄₉N₀.₃₇", "formula": "Hf32Ta3N13O52", "method": "Quenched from the melt with the learned potential PET-MAD, which also gave the vibrations, and relaxed with its cell in r²SCAN (our DFT code). The gap with vibrations is from one snapshot, so its difference from the gap at rest is noisy. A gap is at Γ. It passes over one filled level for every 20 anions, and up to as many empty ones that are spread over fewer than ten atoms. The optical permittivity is from r²SCAN in VASP.", "check_against_measurements": {"summary": "Barriers for holes were compared with 18 photoemission values from three groups, mostly of simple oxides on GaN. A change of insulator within one group's values was 0.63 eV off, against 1.03 eV for predicting no change, but among the metal oxides alone it was hardly better than predicting no change. Barriers for electrons failed the same check (1.6 eV off, no better than no change), and oxynitrides, the interface's own dipole and the other properties are unchecked.", "properties": {"barrier for holes": {"bar": "missed, with an error in a change of 0.63 eV, where 0.5 was allowed and predicting no change gives 1.03", "least_change_taken_as_resolved": "0.65 eV"}}, "failed": {"barrier for electrons": "an error in a change of 1.63 eV, against a bar of 0.50 and 1.60 for predicting no change"}}, "known_limit": "Against 12 measured cases on GaN and SiC, ten of this method's conduction edges were within about 0.8 eV, as often high as low. MgO's was about 3 eV too low, and that of an oxide of Al and Ti 1.5 eV too high. So a change in the barrier for electrons between insulators was no better than predicting none.", "caveats": ["By our own rule, a cell is partly crystallised if its cations' strongest Bragg peak is over half a perfect crystal's. Glassy ones have 0.15 to 0.4 of it, and some lie between.", "The hybrid's gaps of these glasses can miss those of real films by about 2 eV either way. Silica's is 9.9 eV against a measured 8.9 (Afanas'ev and Stesmans, 2000), and MgO's barriers on GaN are 2.3 eV for holes and 0.1 for electrons, against a measured 1.2 and 2.8 (Supardan and colleagues, 2019)."], "quench_ps": 13.8, "partly_crystallised": false, "density_g_cm3": 9.22, "optical_permittivity_zz": 4.693, "gap_ev": {"r2scan": 3.548, "hse06": 4.418, "dielectric_dependent_pbe0": 4.869, "dielectric_dependent_pbe0_with_vibrations": 4.759}, "cations": {"Hf": {"anions_around": 6.219, "median_bond_angstrom": 2.133}, "Ta": {"anions_around": 5.667, "median_bond_angstrom": 2.005}}, "largest_force_left_ev_angstrom": 0.031, "structure_from_learned_potential": {"lattice_angstrom": [[10.92, 0.0, 0.0], [0.0, 10.92, 0.0], [0.0, 0.0, 10.92]], "sites_fractional": [["O", 0.0269, 0.282, 0.101], ["Hf", 0.7297, 0.9802, 0.5803], ["N", 0.2159, 0.9652, 0.0661], ["O", 0.2114, 0.1637, 0.3051], ["Hf", 0.3286, 0.5326, 0.5895], ["Hf", 0.1058, 0.6412, 0.8666], ["N", 0.8671, 0.9417, 0.457], ["Hf", 0.5501, 0.9877, 0.2735], ["O", 0.7216, 0.0799, 0.1807], ["O", 0.9082, 0.8703, 0.1505], ["Hf", 0.2775, 0.0091, 0.4279], ["N", 0.2681, 0.7019, 0.9661], ["O", 0.537, 0.7997, 0.9077], ["O", 0.8897, 0.7067, 0.295], ["N", 0.3391, 0.4302, 0.1728], ["Hf", 0.3825, 0.0565, 0.0041], ["Hf", 0.1666, 0.2789, 0.4656], ["Hf", 0.8571, 0.0176, 0.0643], ["N", 0.3082, 0.9613, 0.8419], ["Hf", 0.1952, 0.3618, 0.7966], ["O", 0.053, 0.5582, 0.1751], ["O", 0.4734, 0.916, 0.0968], ["Ta", 0.0069, 0.4469, 0.0579], ["Hf", 0.4992, 0.3134, 0.7857], ["N", 0.5468, 0.3675, 0.3145], ["O", 0.6023, 0.8808, 0.6907], ["O", 0.804, 0.1082, 0.6839], ["O", 0.9817, 0.06, 0.2442], ["O", 0.6981, 0.3431, 0.5391], ["Ta", 0.7085, 0.4249, 0.2524], ["O", 0.3424, 0.3434, 0.4149], ["N", 0.1379, 0.7698, 0.2622], ["Hf", 0.4281, 0.5285, 0.3083], ["N", 0.9431, 0.558, 0.932], ["N", 0.743, 0.712, 0.013], ["N", 0.6599, 0.3932, 0.8169], ["O", 0.0298, 0.2885, 0.8015], ["O", 0.3758, 0.905, 0.3016], ["O", 0.0272, 0.7915, 0.9659], ["Hf", 0.7176, 0.7095, 0.3693], ["Hf", 0.3737, 0.7844, 0.8372], ["Hf", 0.5436, 0.2634, 0.4817], ["Hf", 0.3472, 0.0776, 0.687], ["O", 0.2495, 0.5685, 0.4224], ["O", 0.7094, 0.6269, 0.7908], ["O", 0.8305, 0.4985, 0.1204], ["Hf", 0.8518, 0.1274, 0.3651], ["O", 0.0471, 0.0098, 0.7482], ["Hf", 0.355, 0.5295, 0.0205], ["Hf", 0.5727, 0.7401, 0.091], ["O", 0.6096, 0.6042, 0.2539], ["O", 0.2861, 0.1986, 0.0757], ["O", 0.4018, 0.6692, 0.1745], ["O", 0.8425, 0.8501, 0.6904], ["O", 0.219, 0.3757, 0.6129], ["O", 0.538, 0.5716, 0.002], ["O", 0.8103, 0.1865, 0.9641], ["Hf", 0.506, 0.7816, 0.559], ["Hf", 0.9245, 0.1436, 0.8141], ["O", 0.4988, 0.1407, 0.1517], ["O", 0.7743, 0.9524, 0.9225], ["O", 0.5003, 0.1752, 0.6482], ["Hf", 0.6474, 0.203, 0.0418], ["O", 0.3742, 0.924, 0.5671], ["O", 0.8673, 0.4822, 0.6273], ["O", 0.6542, 0.8334, 0.231], ["O", 0.1974, 0.5522, 0.7354], ["Hf", 0.0849, 0.6133, 0.364], ["Ta", 0.1222, 0.9297, 0.9013], ["O", 0.1121, 0.9395, 0.4595], ["O", 0.0486, 0.4323, 0.4116], ["O", 0.784, 0.5246, 0.3828], ["O", 0.6486, 0.375, 0.081], ["O", 0.1212, 0.7933, 0.7527], ["Hf", 0.8794, 0.3871, 0.4746], ["O", 0.399, 0.6844, 0.6874], ["N", 0.2338, 0.1336, 0.5603], ["Hf", 0.2806, 0.8135, 0.1631], ["O", 0.1635, 0.4649, 0.9627], ["Hf", 0.6923, 0.4992, 0.6546], ["O", 0.5216, 0.1638, 0.9132], ["O", 0.3778, 0.4289, 0.8644], ["O", 0.6043, 0.8824, 0.4401], ["O", 0.4832, 0.4226, 0.6201], ["O", 0.6791, 0.115, 0.445], ["Hf", 0.7155, 0.5206, 0.9503], ["Hf", 0.1223, 0.1271, 0.1289], ["Hf", 0.9896, 0.8729, 0.3236], ["Hf", 0.7145, 0.8071, 0.8293], ["O", 0.0215, 0.722, 0.4974], ["Hf", 0.3771, 0.2614, 0.2421], ["O", 0.4488, 0.1198, 0.3816], ["O", 0.3065, 0.2157, 0.8047], ["N", 0.8102, 0.2991, 0.3032], ["O", 0.6687, 0.6699, 0.5457], ["O", 0.9715, 0.2159, 0.4763], ["Hf", 0.0086, 0.8679, 0.6111], ["O", 0.4524, 0.6306, 0.4661], ["Hf", 0.9079, 0.6955, 0.0924], ["N", 0.0197, 0.0604, 0.9727]]}, "structure_after_r2scan": {"lattice_angstrom": [[10.818, -0.049, -0.088], [-0.049, 11.15, 0.257], [-0.088, 0.257, 10.859]], "sites_fractional": [["O", 0.0201, 0.2833, 0.0977], ["Hf", 0.7391, 0.9637, 0.5816], ["N", 0.2133, 0.9677, 0.0706], ["O", 0.2115, 0.1638, 0.3013], ["Hf", 0.3294, 0.5468, 0.5948], ["Hf", 0.1054, 0.6443, 0.8629], ["N", 0.8832, 0.9435, 0.4632], ["Hf", 0.5515, 0.9827, 0.2635], ["O", 0.7105, 0.0724, 0.1657], ["O", 0.9117, 0.8685, 0.1482], ["Hf", 0.2831, 0.0195, 0.4271], ["N", 0.2697, 0.7044, 0.9577], ["O", 0.5334, 0.7977, 0.9054], ["O", 0.8871, 0.7052, 0.3004], ["N", 0.3442, 0.4302, 0.1663], ["Hf", 0.3769, 0.0628, 0.0035], ["Hf", 0.1723, 0.2893, 0.4703], ["Hf", 0.8488, 0.0122, 0.0589], ["N", 0.3047, 0.9699, 0.8445], ["Hf", 0.192, 0.3659, 0.7978], ["O", 0.0542, 0.5595, 0.1827], ["O", 0.4697, 0.9171, 0.0956], ["Ta", 0.0092, 0.451, 0.0658], ["Hf", 0.4941, 0.323, 0.7787], ["N", 0.5434, 0.3643, 0.3219], ["O", 0.6065, 0.8672, 0.6858], ["O", 0.8009, 0.0966, 0.6807], ["O", 0.9791, 0.0589, 0.2439], ["O", 0.6972, 0.3436, 0.5598], ["Ta", 0.7055, 0.4183, 0.2567], ["O", 0.3297, 0.3495, 0.3966], ["N", 0.1357, 0.7669, 0.2639], ["Hf", 0.4189, 0.5197, 0.3117], ["N", 0.9419, 0.5624, 0.9386], ["N", 0.7421, 0.7071, 0.0186], ["N", 0.6568, 0.3919, 0.8291], ["O", 0.0294, 0.2848, 0.7889], ["O", 0.3751, 0.9029, 0.3093], ["O", 0.026, 0.7901, 0.962], ["Hf", 0.7106, 0.6936, 0.367], ["Hf", 0.3668, 0.7965, 0.8274], ["Hf", 0.5787, 0.2394, 0.4699], ["Hf", 0.3502, 0.0891, 0.6881], ["O", 0.2487, 0.5644, 0.4229], ["O", 0.7116, 0.6228, 0.7951], ["O", 0.8318, 0.4926, 0.1279], ["Hf", 0.8737, 0.1259, 0.3787], ["O", 0.0439, 0.0071, 0.7478], ["Hf", 0.355, 0.5326, 0.0139], ["Hf", 0.5684, 0.7359, 0.089], ["O", 0.6057, 0.5931, 0.2518], ["O", 0.2796, 0.2024, 0.0691], ["O", 0.3961, 0.6678, 0.1732], ["O", 0.8507, 0.8406, 0.694], ["O", 0.2306, 0.381, 0.6153], ["O", 0.5382, 0.5702, 0.0036], ["O", 0.8056, 0.1772, 0.9526], ["Hf", 0.5008, 0.7895, 0.5486], ["Hf", 0.9244, 0.1403, 0.8075], ["O", 0.4939, 0.142, 0.1442], ["O", 0.7741, 0.9433, 0.9176], ["O", 0.4973, 0.1954, 0.6367], ["Hf", 0.6446, 0.2054, 0.0291], ["O", 0.3817, 0.9372, 0.575], ["O", 0.8689, 0.4867, 0.6314], ["O", 0.6477, 0.824, 0.2309], ["O", 0.1887, 0.554, 0.7322], ["Hf", 0.0808, 0.6137, 0.3713], ["Ta", 0.1209, 0.9314, 0.9037], ["O", 0.1238, 0.9352, 0.4546], ["O", 0.0426, 0.4348, 0.4194], ["O", 0.7817, 0.5163, 0.3872], ["O", 0.6501, 0.3672, 0.0875], ["O", 0.1362, 0.7992, 0.7527], ["Hf", 0.8764, 0.3845, 0.4899], ["O", 0.3914, 0.6974, 0.6812], ["N", 0.2348, 0.1365, 0.557], ["Hf", 0.2831, 0.8156, 0.1707], ["O", 0.161, 0.4691, 0.963], ["Hf", 0.6913, 0.5042, 0.6604], ["O", 0.5166, 0.1634, 0.9031], ["O", 0.3744, 0.4283, 0.8666], ["O", 0.6116, 0.8873, 0.4363], ["O", 0.4864, 0.4554, 0.6337], ["O", 0.696, 0.1031, 0.4483], ["Hf", 0.7144, 0.5178, 0.9581], ["Hf", 0.1173, 0.1291, 0.1244], ["Hf", 0.9921, 0.87, 0.3227], ["Hf", 0.7161, 0.7985, 0.8314], ["O", 0.0275, 0.7243, 0.5009], ["Hf", 0.375, 0.2607, 0.2367], ["O", 0.4571, 0.1167, 0.3746], ["O", 0.3035, 0.2214, 0.8008], ["N", 0.7964, 0.2905, 0.3248], ["O", 0.666, 0.6671, 0.5451], ["O", 0.9788, 0.2188, 0.4895], ["Hf", 0.0172, 0.8684, 0.608], ["O", 0.4488, 0.6463, 0.4549], ["Hf", 0.911, 0.6961, 0.0965], ["N", 0.0164, 0.0592, 0.9704]]}, "run_times": ["r²SCAN and HSE06 on the channel's crystal in our DFT code (4 atoms): 11 s on 16 vCPUs (Intel Xeon).", "melt, quench and vibrations of the glass with PET-MAD, 6 runs (100 atoms): 793 to 1,960 s each on 4 vCPUs (AMD EPYC, Intel Xeon).", "r²SCAN relaxation of the glass in our DFT code, 6 runs (100 atoms): 188 to 767 s each on 16 vCPUs (AMD EPYC).", "levels of the glass in our DFT code, once with HSE06 and twice with dielectric-dependent PBE0, 6 runs (100 atoms): 461 to 611 s each on 16 vCPUs (AMD EPYC, Intel Xeon).", "melt and quench of the insulator on the channel with PET-MAD, 10 runs (285 atoms): 1,382 to 2,655 s each on 16 vCPUs (AMD EPYC).", "r²SCAN relaxation of the stack in our DFT code, 10 runs (375 atoms): 460 to 937 s each on 16 vCPUs (AMD EPYC, Intel Xeon)."]}